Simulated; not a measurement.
{"formula": "FeV2O6", "space_group": "C2/m", "property": "electric field gradients and quadrupole couplings", "method": {"name": "r²SCAN+U (U = 2.5 eV on Fe and 1 eV on V)", "program": "dft", "known_error": "In our tests on 74 crystals, none a known magnet or with a U, 83 quadrupole couplings lay typically 10% from the measured ones, but small ones can be far off, and in four salts with nearly degenerate d orbitals Fe's Mössbauer splittings were mostly 1.6 to 3 times too large."}, "notes": ["The gradients are for atoms at rest. Vzz is the tensor's principal value of largest size. A coupling is the size of eQVzz/h, for the isotope's tabulated quadrupole moment Q (Stone, IAEA, INDC(NDS)-0833, 2021). A site's number counts its element's sites in the structure's order.", "The gradients are those of the magnetic state, whose order, uneven filling of the orbitals or slight distortion can give a site a gradient or an asymmetry that the structure's symmetry forbids. Where it makes a site's atoms differ, the largest is given. An NQR line leaves out the hyperfine field of that order, which would split it.", "The remaining notes are on the crystal's structure and ground state.", "In our tests on oxides, the gap in r²SCAN with a U missed measured ones by 0.5 eV on average, and was about as often too wide as too narrow.", "r²SCAN+U can choose the wrong magnetic order, or give one to a crystal that really has none."], "caution": "The crystal's structure or ground state is in some doubt; see the notes after the results.", "structure": {"cell": {"a": 9.302, "b": 3.493, "c": 6.699, "beta": 110.43}, "sites": [["Fe", "2a", 0, 0, 0], ["V", "4i", 0.1973, 0, 0.6592], ["O", "4i", 0.0398, 0, 0.7256], ["O", "4i", 0.3049, 0, 0.4327], ["O", "4i", 0.3466, 0, 0.886]], "relaxed_in": "r²SCAN+U (U = 2.5 eV on Fe and 1 eV on V)", "starting_structure": "a calculated one from the Alexandria database"}, "values": {"sites": {"Fe": {"Vzz_1e21_V_per_m2": 12.1, "asymmetry": 0.42}, "V": {"Vzz_1e21_V_per_m2": 4.94, "asymmetry": 0.54, "Vzz_axis": "at 22° to its shortest bond (to O)", "isotope": "51V", "quadrupole_coupling_size_MHz": 6.21, "highest_NQR_line_MHz": 1.29}, "O1": {"Vzz_1e21_V_per_m2": -2.49, "asymmetry": 0.33, "isotope": "17O", "quadrupole_coupling_size_MHz": 1.54, "highest_NQR_line_MHz": 0.452}, "O2": {"Vzz_1e21_V_per_m2": 5.02, "asymmetry": 0.56, "isotope": "17O", "quadrupole_coupling_size_MHz": 3.11, "highest_NQR_line_MHz": 0.884}, "O3": {"Vzz_1e21_V_per_m2": -3.66, "asymmetry": 0.12, "isotope": "17O", "quadrupole_coupling_size_MHz": 2.26, "highest_NQR_line_MHz": 0.677}}}, "ground_state": {"method": "r²SCAN+U", "program": "dft", "energy_above_hull_meV_per_atom": 13, "magnetic_order": "antiferromagnetic", "kind_of_order_is_decided_in_this_method": false}, "notes_on_the_results": {"notes": ["By Löwdin's projections, V's d orbitals hold 3.18 electrons, and dxy + dx²−y² − (dxz + dyz)/2 − dz² is 0.00, with z along the axis of Vzz. These counts move charge from anions to cations, so they compare only between sites with like neighbours, and to about 0.03 electron. A positive imbalance makes Vzz more positive, but uneven p orbitals, which aren't counted, often outweigh it.", "The remaining notes are on the crystal's structure and ground state.", "The magnetic order is undecided, since the lowest states are too close to rank with confidence.", "The electrons with a U may settle in several states, and this is the lowest that a search found in this cell."]}, "run_times": {"this_property": ["r²SCAN+U single point with electric field gradients (18 atoms, 242 k-points, spin-polarised): 30 s on 16 vCPUs (AMD EPYC).", "r²SCAN+U single point (18 atoms, 242 k-points, spin-polarised): 32 s on 16 vCPUs (AMD EPYC).", "Together these used 17 vCPU-minutes."]}}